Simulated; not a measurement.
{"formula": "FeSe2", "space_group": "Pnnm", "property": "the elastic constants, and the bulk, shear and Young's moduli, in HSE06", "method": {"name": "small strains in HSE06, starting from the crystal as relaxed in HSE06", "program": "dft", "run_in": "HSE06", "as_run": ["The DFT code strained the relaxed crystal in HSE06. Its stresses are corrected for a coarse k-mesh by runs of r²SCAN."], "in_general": "The crystal is relaxed in HSE06, with D3 dispersion if its ground state is in HSE06+D3 or has layers, chains or molecules, and strained slightly along each independent direction, in its magnetic order. Each cell's atoms are relaxed on a coarse k-mesh, and r²SCAN's change of stress on a fine one corrects for that, except in magnetic, correlated or nearly gapless insulators. The moduli are Hill's means at 0 K. The DFT code relaxes the crystal and each strained cell's atoms, and gives the stresses. Our own scripts combine them and fit the constants."}, "notes": ["The DFT code strained the relaxed crystal in HSE06. Its stresses are corrected for a coarse k-mesh by runs of r²SCAN."], "values": {"bulk_modulus_in_HSE06_in_GPa": 108, "shear_modulus_in_HSE06_in_GPa": 99, "Young's_modulus_in_HSE06_in_GPa": 227}, "structure": {"cell": {"a": 4.755, "b": 5.779, "c": 3.61}, "sites": [["Fe", "2a", 0, 0, 0], ["Se", "4g", 0.2044, 0.3756, 0]], "relaxed_in": "HSE06", "starting_structure": "a measured one from the Crystallography Open Database"}, "notes_on_the_results": {"notes": ["Elastic constants in GPa (atoms relaxed under strains of about 1%, x along a and y in the plane of a and b): C₁₁ = 250, C₁₂ = 31.2, C₁₃ = 62.4, C₂₂ = 280, C₂₃ = 23.3, C₃₃ = 215, C₄₄ = 75.0, C₅₅ = 102, C₆₆ = 117.", "A polycrystal, by Hill's mean: bulk modulus 108 GPa, shear modulus 98.8 GPa, Young's modulus 227 GPa, Poisson's ratio 0.15.", "Held at the hybrid's lattice and not its own, and with its atoms relaxed, r²SCAN gives a bulk modulus of 122 GPa and a shear modulus of 101 GPa."]}, "run_times": {"this_calculation": ["r²SCAN relaxation in a fixed cell for the elastic constants, 7 runs (6 atoms, 480 k-points): from 13 s (4 steps) to 37 s (5 steps) on 16 vCPUs, summing to 3.2 min.", "HSE06 relaxation in a fixed cell for the elastic constants, 6 runs (6 atoms, 72 k-points, 4 steps): 63 to 88 s each on 16 vCPUs, summing to 7.4 min.", "r²SCAN single point for the elastic constants, 12 runs (6 atoms): from 4 s (72 k-points) to 14 s (480 k-points) on 4 vCPUs (AMD EPYC), summing to 1.8 min.", "Together these used 3.0 vCPU-hours."]}}